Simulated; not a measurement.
{"formula": "Pd2AgAu5", "space_group": "Pbam", "property": "relaxed structure and formation energy", "method": {"name": "r²SCAN", "program": "dft", "known_error": "On alloys and other crystals with few anions or none in our tests, it missed measured formation enthalpies by 0.05 eV per atom and volumes by 1.5% on average. Its competing phases and elements may have used any of our builds. Put on one zero, their energies agreed within 0.13 meV per atom in nine of ten, but about one magnetic run in fifty ended in another state."}, "notes": ["A learned potential took the relaxation's first steps, and DFT finished it. No distortion of lower symmetry was looked for, except any that an order of spins or orbitals brings, so the crystal may be unstable against one.", "The values with spin–orbit coupling rest on a further run, with no atom moved. All the others leave it out.", "The hull is built from a list of measured and predicted phases of these elements, in the same method. Most of those were relaxed by a learned potential and then loosely by DFT, which in a few left the potential's cell as it was.", "In our tests the cohesive energies of 22 transition metals missed by 0.4 eV per atom on average, and a compound carries its elements' errors in proportion.", "The states at the Fermi level are averaged over about 0.1 eV.", "A label such as Au1 counts that element's sites, in the structure's order.", "The formation energy is relative to fcc Pd (ferromagnetic in r²SCAN, unlike the real metal; the moments lower that metal by about 10 meV per Pd atom), fcc Ag and fcc Au.", "Our list of phases has no other structure of this formula, so none was compared."], "values": {"formation_energy_eV_per_atom": -0.104, "energy_above_hull_meV_per_atom": 3, "cohesive_energy_eV_per_atom": 3.63, "band_gap_eV": 0.0, "states_at_fermi_level_per_eV_per_atom": 0.3, "unenhanced_sommerfeld_coefficient_mJ_per_K2_per_mol_of_atoms": 0.72, "density_g_per_cm3": 16.15, "volume_Å3_per_atom": 16.78, "magnetic_order": "none", "formation_energy_with_spin_orbit_eV_per_atom": -0.108, "band_gap_with_spin_orbit_eV": 0.0, "states_at_fermi_level_with_spin_orbit_per_eV_per_atom": 0.32, "dimensions_of_bonding": 3, "is_polar": false, "nearest_neighbours_Å": {"Ag–Au": 2.87, "Au–Au": 2.87, "Pd–Au": 2.87}, "neighbours": {"Pd": "10 Au (7 at 2.87, 2 at 2.88 and 1 at 2.89 Å) and 2 Ag at 2.88 Å [cuboctahedron]", "Ag": "8 Au (6 at 2.87 and 2 at 2.88 Å) and 4 Pd at 2.88 Å [cuboctahedron]", "Au1": "6 Au (4 at 2.87 and 2 at 2.89 Å), 4 Pd at 2.87 Å and 2 Ag at 2.88 Å [cuboctahedron]", "Au2": "2 Ag at 2.87 Å, 6 Au (4 at 2.87 and 2 at 2.88 Å) and 4 Pd (1 at 2.87, 2 at 2.88 and 1 at 2.89 Å) [cuboctahedron]", "Au3": "4 Pd at 2.87 Å, 7 Au (2 at 2.87, 4 at 2.88 and 1 at 2.89 Å) and 1 Ag at 2.87 Å [cuboctahedron]"}, "lowest_mixture_of_other_formulas": [{"formula": "Pd3Au8", "space_group": "C2/m", "share_of_atoms": 0.5, "formation_energy_eV_per_atom": -0.099, "structure_is_from": "Alexandria"}, {"formula": "PdAgAu2", "space_group": "P4/mmm", "share_of_atoms": 0.455, "formation_energy_eV_per_atom": -0.122, "structure_is_from": "Alexandria"}, {"formula": "AgAu3", "space_group": "Pm-3m", "share_of_atoms": 0.045, "formation_energy_eV_per_atom": -0.06, "structure_is_from": "the Materials Project"}], "energy_above_that_mixture_meV_per_atom": 3}, "structure": {"cell": {"a": 5.752, "b": 11.528, "c": 4.05}, "sites": [["Pd", "4g", 0.2489, 0.3748, 0], ["Ag", "2b", 0, 0, 0.5], ["Au", "2d", 0, 0.5, 0.5], ["Au", "4g", 0.2498, 0.1243, 0], ["Au", "4h", -0.0003, 0.751, 0.5]], "relaxed_in": "r²SCAN", "before_relaxation": {"source": "a calculated one from the Alexandria database", "space_group": "Pbam", "cell": {"a": 5.743, "b": 11.558, "c": 4.158}, "sites": [["Pd", "4g", 0.2476, 0.3744, 0], ["Ag", "2b", 0, 0, 0.5], ["Au", "2d", 0, 0.5, 0.5], ["Au", "4g", 0.2477, 0.1238, 0], ["Au", "4h", 0.0015, 0.7504, 0.5]]}}, "notes_on_the_results": {"notes": ["The relaxed crystal is itself among the listed phases, one from Alexandria.", "No lower state came from starting with parallel spins."]}, "run_times": {"relaxation_and_ground_state": ["The learned potential PET-MAD, first guess at the structure, which DFT may not use (16 atoms): 17 s on 4 vCPUs (AMD EPYC).", "r²SCAN single point, 2 runs (16 atoms): 15 s (32 k-points, spin-polarised) and 25 s (150 k-points, light settings) on 4 vCPUs (AMD EPYC).", "r²SCAN single point, 3 runs (16 atoms): from 11 s (150 k-points, spin-polarised, light settings) to 22 s (324 k-points) on 16 vCPUs, summing to 47 s.", "r²SCAN relaxation (16 atoms, 140 k-points, 5 steps): 9 s on 16 vCPUs (AMD EPYC).", "r²SCAN single point with band energies (16 atoms, 180 k-points, bands at 156 k-points): 25 s on 16 vCPUs (AMD EPYC).", "r²SCAN single point with density of states (16 atoms, 64 k-points, 512-point k-mesh for the density of states): 16 s on 16 vCPUs (AMD EPYC).", "r²SCAN+SOC single point with density of states (16 atoms, 64 k-points, 512-point k-mesh for the density of states): 51 s on 16 vCPUs (AMD EPYC).", "Together these used 43 vCPU-minutes."]}}